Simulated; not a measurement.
{"formula": "C12H8MnN2O4", "space_group": "C2/c", "property": "electric field gradients and quadrupole couplings", "method": {"name": "r²SCAN+rVV10", "program": "dft", "known_error": "In our tests on 74 crystals, none a known magnet or with a U, 83 quadrupole couplings lay typically 10% from the measured ones, but small ones can be far off, and in four salts with nearly degenerate d orbitals Fe's Mössbauer splittings were mostly 1.6 to 3 times too large."}, "notes": ["The gradients are for atoms at rest. Vzz is the tensor's principal value of largest size. A coupling is the size of eQVzz/h, for the isotope's tabulated quadrupole moment Q (Stone, IAEA, INDC(NDS)-0833, 2021). A site's number counts its element's sites in the structure's order.", "The gradients are those of the magnetic state, whose order, uneven filling of the orbitals or slight distortion can give a site a gradient or an asymmetry that the structure's symmetry forbids. Where it makes a site's atoms differ, the largest is given. An NQR line leaves out the hyperfine field of that order, which would split it.", "Our tests had no ²H, and no ¹⁴N in a molecule. Where water or a CH₃, NH₃ or NH₄ group turns, a measured coupling is an average, and can be far smaller.", "The remaining notes are on the crystal's structure and ground state.", "Without a U, the gap in r²SCAN+rVV10 of a compound with moments on an open d shell can be several times too narrow.", "r²SCAN+rVV10 can choose the wrong magnetic order, or give one to a crystal that really has none."], "caution": "The crystal's structure or ground state is in some doubt; see the notes after the results.", "structure": {"cell": {"a": 15.105, "b": 8.691, "c": 8.784, "beta": 115.67}, "sites": [["N", "8f", 0.0934, 0.2261, 0.1619], ["H", "8f", 0.0167, 0.1784, 0.5729], ["H", "8f", 0.0914, 0.0392, 0.8253], ["H", "8f", 0.2123, 0.2617, 0.3883], ["H", "8f", 0.2286, 0.4857, 0.9783], ["Mn", "4e", 0, 0.3836, 0.25], ["C", "8f", 0.0607, 0.1643, 0.0073], ["C", "8f", 0.1217, 0.0875, 0.9514], ["C", "8f", 0.1391, 0.3864, 0.6531], ["C", "8f", 0.1891, 0.2103, 0.2653], ["C", "8f", 0.2205, 0.0725, 0.0592], ["C", "8f", 0.2447, 0.3669, 0.7784], ["O", "8f", 0.0803, 0.4358, 0.7074], ["O", "8f", 0.1173, 0.3488, 0.5019]], "relaxed_in": "r²SCAN+rVV10", "starting_structure": "a measured one from the Crystallography Open Database"}, "values": {"sites": {"N": {"Vzz_1e21_V_per_m2": -7.73, "asymmetry": 0.25, "isotope": "14N", "quadrupole_coupling_size_MHz": 3.82, "highest_NQR_line_MHz": 3.11}, "H1": {"Vzz_1e21_V_per_m2": 2.88, "asymmetry": 0.07, "isotope": "2H", "quadrupole_coupling_size_MHz": 0.199, "highest_NQR_line_MHz": 0.153}, "H2": {"Vzz_1e21_V_per_m2": 2.89, "asymmetry": 0.07, "isotope": "2H", "quadrupole_coupling_size_MHz": 0.2, "highest_NQR_line_MHz": 0.153}, "H3": {"Vzz_1e21_V_per_m2": 2.86, "asymmetry": 0.04, "isotope": "2H", "quadrupole_coupling_size_MHz": 0.198, "highest_NQR_line_MHz": 0.151}, "H4": {"Vzz_1e21_V_per_m2": 2.75, "asymmetry": 0.02, "isotope": "2H", "quadrupole_coupling_size_MHz": 0.19, "highest_NQR_line_MHz": 0.143}, "Mn": {"Vzz_1e21_V_per_m2": 1.35, "asymmetry": 0.47, "Vzz_axis": "along b", "isotope": "55Mn", "quadrupole_coupling_size_MHz": 10.8, "highest_NQR_line_MHz": 3.11}, "C1": {"Vzz_1e21_V_per_m2": 3.44, "asymmetry": 0.69}, "C2": {"Vzz_1e21_V_per_m2": 2.85, "asymmetry": 0.14}, "C3": {"Vzz_1e21_V_per_m2": 3.36, "asymmetry": 0.28}, "C4": {"Vzz_1e21_V_per_m2": 3.5, "asymmetry": 0.73}, "C5": {"Vzz_1e21_V_per_m2": 4.32, "asymmetry": 0.07}, "C6": {"Vzz_1e21_V_per_m2": 2.61, "asymmetry": 0.33}, "O1": {"Vzz_1e21_V_per_m2": -14.2, "asymmetry": 0.5, "isotope": "17O", "quadrupole_coupling_size_MHz": 8.8, "highest_NQR_line_MHz": 2.53}, "O2": {"Vzz_1e21_V_per_m2": -13.0, "asymmetry": 0.65, "isotope": "17O", "quadrupole_coupling_size_MHz": 8.03, "highest_NQR_line_MHz": 2.25}}}, "ground_state": {"method": "r²SCAN+rVV10", "program": "dft", "energy_above_hull_meV_per_atom": 212, "magnetic_order": "antiferromagnetic"}, "notes_on_the_results": {"notes": ["By Löwdin's projections, Mn's d orbitals hold 5.20 electrons, and dxy + dx²−y² − (dxz + dyz)/2 − dz² is +0.02, with z along the axis of Vzz. These counts move charge from anions to cations, so they compare only between sites with like neighbours, and to about 0.03 electron. A positive imbalance makes Vzz more positive, but uneven p orbitals, which aren't counted, often outweigh it.", "The remaining notes are on the crystal's structure and ground state.", "Its volume ends 7% smaller and its cell's b ends 7% shorter than in the measured structure from which it began."]}, "run_times": {"this_property": ["r²SCAN+rVV10 single point with electric field gradients (54 atoms, 96 k-points, spin-polarised): 1.8 min on 16 vCPUs (AMD EPYC).", "r²SCAN+rVV10 single point (54 atoms, 96 k-points, spin-polarised): 2.4 min on 16 vCPUs (AMD EPYC).", "Together these used 67 vCPU-minutes."]}}